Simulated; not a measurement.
{"compound": "In(C5H10NOS)(Et)2", "formula": "C9H20InNOS", "g_per_mol": 305.1, "ligands_with_charges_guessed_from_their_bond_lengths": {"C5H10NOS": "CCN(CC)C(=O)[S-], bound by 1 O and 1 S", "Et": "C[CH2-], bound by 1 C"}, "crystal": "The start is a measured structure (at 203 K, Horley et al., 1998, doi:10.1039/a806622a; COD 7027085). As it's used here, it's in P2_1/c and is made of molecules that are joined by long bonds, with 4 C9H20InNOS in a primitive cell.", "method": "Plane-wave PAW DFT in VASP 6.6.1, at 520 eV, without spin–orbit coupling. rev-vdW-DF2 relaxed the crystal, with its cell and in its starting symmetry unless a mode at Γ proved clearly unstable, and the free molecule. r²SCAN-D4, r²SCAN+rVV10 and, in all but the dearest crystals, PBE0-D4 are single points on those structures. The compound is taken to stay this crystal and to evaporate whole: melting, other crystal forms, the loss of a ligand and decomposition weren't calculated, so a value doesn't show that it can be sublimed. Each molecule is in a cube that keeps it over 9 Å from its images, with a dipole correction. The crystal's k-mesh is 2×2×1 for its energies, in a primitive cell of 7.9×8.4×18.1 Å, and repeats over at least 10.5 Å for its relaxation. PBE0's exact exchange is cut off at 7 Å in both phases. No larger or smaller molecule was tried in the vapour. Every method shares rev-vdW-DF2's harmonic vibrations. The crystal has no thermal expansion or disorder, which overstates the entropy of sublimation and the pressure. The gas is ideal, with one conformer and any mirror image. Above its melting point the real pressure is the liquid's, which is lower. The vibrations come from finite differences, of 0.015 Å in the gas and 0.015 Å in the crystal, in a cell of 264 atoms at one k-point, with Phonopy and no dipole–dipole correction. Imaginary modes count as real, and none as under 8 cm⁻¹. By our own approximation, each group that can turn has a weak further spring, so that its entropy tends to a free rotor's and doesn't grow without limit.", "known_errors": ["In a check against measurements, rev-vdW-DF2 met our marks for enthalpies and temperatures, but missed our mark for changes between like compounds. They're mostly halides, carbonyls, cyclopentadienyls and β-diketonates, with no amide or alkoxide. Some vibrations, single points and gases' shapes were redone after its first scores.", "On 69 measured crystals the enthalpy's mean error was 13% in rev-vdW-DF2, 13% in r²SCAN-D4, 19% in r²SCAN+rVV10 and 11% in PBE0-D4, with biases of +8%, +3%, +17% and +3%. Part of that is the measurements', as two of one compound differ by 13% on average, in the 39 that have several. In rev-vdW-DF2 the change between 92 like pairs was off by 14 kJ/mol (81% of its mean size), with the right sign in 40 of the 53 changes of 10 kJ/mol or more.", "On 29, the kelvins at which a measured pressure is reached were off by 8%, 12%, 8% and 12%, in that order of methods, and the pressures by a mean 1.0, 1.6, 1.0 and 1.7 powers of ten. For the 16 metal-organics, hypothetical packings included, log10 of the calculated pressure over the measured one averaged +1.2, +1.9, +0.1 and +2.4, and 9 M(acac)3's entropies of sublimation were 12 to 20% too high, which r²SCAN+rVV10's high enthalpies offset.", "Hypothetical packings were off by 24% in 25 enthalpies and 15% in 6 temperatures, in rev-vdW-DF2. The worst temperature, ZrBr4's, was off by -44%.", "A second DFT program, our DFT code, repeated 44 early crystals' static energies on the same structures. It differed by a mean 1.5% in r²SCAN+rVV10, but was always lower in rev-vdW-DF2: by 4 to 7% for compounds with carbon, and by up to 18% for halides.", "In small crystals, 680 eV (six tested) or finer grids (five) moved the static energies by 0.6% at most. Another 3 Å on the least vacuum and the mesh's least repeat (eleven) moved them by up to 0.3%, or 2% in SbI3. A larger cell for the vibrations moved six crystals' entropies by up to 1.6%, and their lowest optical modes by up to 7%, but in 39 whose first cell had forces of over 0.04 eV/Å it moved the entropy by up to 6%, and in 17 of those a low mode by 10 to 58%. ", "For a random 30 early molecules of over 35 atoms, a longer search of the gas's shapes, from another seed, gained at most 0.6 kJ/mol (0.3% of the static energy). "], "spin": {"net_unpaired_electrons": "0", "about": "No other spin of the crystal's own molecule was calculated."}, "sublimation": [{"change": "In(C5H10NOS)(Et)2, crystal → In(C5H10NOS)(Et)2, gas", "static_energy_kJ_per_mol": {"rev-vdW-DF2": 128.0, "r²SCAN-D4": 122.4, "r²SCAN+rVV10": 139.0, "PBE0-D4": 116.3, "range": "22.7 kJ/mol, 18% of their mean size"}, "enthalpy_at_298_K_kJ_per_mol": {"rev-vdW-DF2": 123.6, "r²SCAN-D4": 118.1, "r²SCAN+rVV10": 134.6, "PBE0-D4": 111.9, "range": "22.7 kJ/mol, 19% of their mean size"}, "entropy_at_298_K_and_1_bar_J_per_mol_K": 269, "zero_point_change_kJ_per_mol": -4.7}], "vapour_pressure_over_the_crystal": {"°C": [25, 50, 100, 150], "log10_Pa": {"r²SCAN-D4": [-1.6, 0.0, 2.5, 4.4], "r²SCAN+rVV10": [-4.6, -2.7, 0.2, 2.4], "PBE0-D4": [-0.6, 3.4, 5.2]}, "K_at_which_it_is_133_Pa_(1_Torr)": {"rev-vdW-DF2": 382, "r²SCAN-D4": 365, "r²SCAN+rVV10": 417, "PBE0-D4": 346, "range": "71 K, 19% of their mean size"}}, "parts_of_the_first_static_energy_kJ_per_mol": {"parting_the_rigid_molecules_in_rev-vdW-DF2": 159.4, "their_relaxing_in_the_gas_in_rev-vdW-DF2": -31.4, "the_D4_term_of_r²SCAN-D4": 64.9, "the_D4_term_of_PBE0-D4": 116.8}, "in_rev-vdW-DF2": {"mean_bonds_Å": {"measured": {"In–S": 2.566, "In–C": 2.157, "In–O": 2.606}, "relaxed_crystal": {"In–S": 2.628, "In–C": 2.185, "In–O": 2.593}, "gas": {"In–S": 2.626, "In–C": 2.179, "In–O": 2.272}}, "crystal": {"density_g_per_cm3": 1.714, "short_contacts_between_molecules_Å": {"C···H": 2.75, "H···H": 2.19, "S···H": 2.98, "In···O": 2.5}, "lowest_optical_modes_at_Γ_cm-1": "26 26 44 46 48 50 52 56 57 57 59 62", "space_group": "P2_1/c", "hall_symbol": "-P 2ybc", "cell_Å_and_degrees": [8.373, 7.853, 18.079, 90.0, 95.842, 90.0], "fractional_sites": "In 0.5490 0.4290 0.2168; S 0.4979 0.3327 0.3516; O 0.3808 0.6212 0.2960; N 0.2981 0.5528 0.4097; C 0.3830 0.5189 0.3515; C 0.2549 0.8403 0.4630; C 0.1472 0.3127 0.4593; C 0.9016 0.4352 0.2926; C 0.1899 0.4733 0.1466; C 0.1912 0.7012 0.4089; C 0.2899 0.4340 0.4719; C 0.7919 0.5325 0.2349; C 0.3448 0.3801 0.1342; H 0.1644 0.9415 0.4647; H 0.3652 0.8984 0.4459; H 0.2821 0.7907 0.5199; H 0.1459 0.2266 0.5072; H 0.1557 0.2358 0.4089; H 0.0323 0.3820 0.4526; H 0.0218 0.4942 0.3021; H 0.9197 0.3019 0.2761; H 0.8507 0.4313 0.3466; H 0.0923 0.4442 0.1023; H 0.1465 0.4382 0.2000; H 0.2060 0.6125 0.1471; H 0.0736 0.6557 0.4235; H 0.1726 0.7493 0.3517; H 0.2834 0.5104 0.5227; H 0.4031 0.3621 0.4795; H 0.8408 0.5361 0.1806; H 0.7762 0.6659 0.2516; H 0.3850 0.4143 0.0798; H 0.3286 0.2406 0.1345"}, "gas": {"In(C5H10NOS)(Et)2": {"search": "The learned potential OrbMol-v2 relaxed 40 shaken starts, with any groups turned, and no other isomer tried. DFT relaxed the shape that it has in the crystal's start, and the potential's lowest. They ended within 0.3 kJ/mol.", "ligand_atoms_at_bonding_distance": "In has 2 C and 1 O and 1 S", "dipole_D": 1.99, "symmetry_within_0.3_Å": {"symmetry_number": 1, "is_chiral": true}, "lowest_modes_cm-1": "24 32 35 50 58 67 75 87 97 112 150 160", "structure_Å": "In 1.268 -0.717 -0.610; S -0.605 1.029 -1.191; O -0.216 -0.292 1.056; N -2.024 1.081 1.111; C -0.965 0.561 0.451; C -3.149 -0.600 2.554; C -2.534 3.492 0.786; C -0.910 -2.865 -1.075; C 2.634 1.641 0.860; C -2.288 0.659 2.492; C -2.940 2.046 0.504; C 0.577 -2.644 -1.357; C 3.014 0.438 -0.005; H -3.352 -0.876 3.600; H -2.629 -1.438 2.068; H -4.115 -0.448 2.048; H -3.260 4.187 0.338; H -1.544 3.698 0.355; H -2.493 3.692 1.868; H -1.260 -3.828 -1.487; H -1.528 -2.070 -1.521; H -1.121 -2.872 0.005; H 3.522 2.234 1.139; H 1.938 2.312 0.333; H 2.138 1.329 1.792; H -2.785 1.501 3.001; H -1.322 0.486 2.987; H -3.948 1.838 0.901; H -2.966 1.859 -0.579; H 0.787 -2.662 -2.438; H 1.198 -3.429 -0.897; H 3.701 -0.241 0.525; H 3.526 0.753 -0.928"}}}, "notes_on_the_results": {"doubts": ["In the gas In–O is over 6% from the crystal's length, so the molecule's own bonding changes as it leaves."]}, "run_times": ["r²SCAN single point on a molecule, to choose its spin, in VASP (33 atoms): 46 s on 16 vCPUs (Intel Xeon).", "rev-vdW-DF2 relaxation of a crystal and its cell in VASP (132 atoms): 704 s on 16 vCPUs (AMD EPYC).", "rev-vdW-DF2 force constants of a crystal by finite differences in VASP, 8 runs (264 atoms): 2,091 to 6,380 s each on 32 vCPUs (AMD EPYC, Intel Xeon).", "phonons and free energies from the force constants, in Phonopy (132 atoms): 6 s on 4 vCPUs (AMD EPYC).", "single points on a crystal, up to r²SCAN+rVV10, in VASP (132 atoms): 476 s on 16 vCPUs (AMD EPYC).", "single points on a crystal, up to PBE0, in VASP (132 atoms): 1,695 s on 16 vCPUs (AMD EPYC).", "rev-vdW-DF2 single point on a molecule in its crystal's shape, in VASP (33 atoms): 114 s on 16 vCPUs (AMD EPYC).", "a search of a molecule's shapes, with the learned potential OrbMol-v2 (33 atoms): 91 s on 8 vCPUs (AMD EPYC).", "rev-vdW-DF2 relaxation of a molecule in VASP, 2 runs (33 atoms): 489 to 999 s each on 16 vCPUs (AMD EPYC).", "rev-vdW-DF2 force constants of a molecule by finite differences in VASP, 4 runs (33 atoms): 2,007 to 3,110 s each on 16 vCPUs (AMD EPYC, Intel Xeon).", "single points on a molecule, up to r²SCAN+rVV10, in VASP (33 atoms): 395 s on 16 vCPUs (AMD EPYC).", "single points on a molecule, up to PBE0, in VASP (33 atoms): 151 s on 16 vCPUs (AMD EPYC)."]}